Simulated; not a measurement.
{"formula": "Sc3Au2", "space_group": "P4/mbm", "property": "electric field gradients and quadrupole couplings", "method": {"name": "r²SCAN", "program": "dft", "known_error": "These runs use the DFT code's usual PAW data, as the ground state did."}, "notes": ["The gradients are for atoms at rest. Vzz is the tensor's principal value of largest size. A coupling is the size of eQVzz/h, for the isotope's tabulated quadrupole moment Q (Stone, IAEA, INDC(NDS)-0833, 2021). A site's number counts its element's sites in the structure's order.", "Spin–orbit coupling is left out, which can move the gradients at and beside Au. In our tests it moved some heavy elements' by next to nothing, and Bi's in Bi₂Se₃ by over half.", "The gradients are those of the magnetic state, whose order, uneven filling of the orbitals or slight distortion can give a site a gradient or an asymmetry that the structure's symmetry forbids. Where it makes a site's atoms differ, the largest is given. An NQR line leaves out the hyperfine field of that order, which would split it."], "caution": "Some of these results are doubtful; see the notes after them.", "values": {"sites": {"Sc1": {"Vzz_1e21_V_per_m2": 4.35, "asymmetry": 0.0, "isotope": "45Sc", "quadrupole_coupling_size_MHz": 23.2, "highest_NQR_line_MHz": 4.96}, "Sc2": {"Vzz_1e21_V_per_m2": 1.9, "asymmetry": 0.71, "isotope": "45Sc", "quadrupole_coupling_size_MHz": 10.1, "highest_NQR_line_MHz": 2.05}, "Au": {"Vzz_1e21_V_per_m2": 30.7, "asymmetry": 0.06, "Vzz_axis": "along c", "isotope": "197Au", "quadrupole_coupling_size_MHz": 406, "highest_NQR_line_MHz": 203}}}, "structure": {"cell": {"a": 7.779, "c": 3.444}, "sites": [["Sc", "2a", 0, 0, 0], ["Sc", "4h", 0.1614, 0.6614, 0.5], ["Au", "4g", 0.3632, 0.8632, 0]], "relaxed_in": "r²SCAN", "starting_structure": "a calculated one from the Alexandria database"}, "ground_state": {"method": "r²SCAN", "program": "dft", "energy_above_hull_meV_per_atom": 57, "magnetic_order": "antiferromagnetic"}, "notes_on_the_results": {"notes": ["By Löwdin's projections in the DFT code, Au's d orbitals hold 9.56 electrons, and dxy + dx²−y² − (dxz + dyz)/2 − dz² is −0.03, with z along the axis of Vzz. These counts move charge from anions to cations, so they compare only between sites with like neighbours, and to about 0.03 electron. A positive imbalance makes Vzz more positive, but uneven p orbitals, which aren't counted, often outweigh it.", "The gradient at Au is less sure than the known error says. Those of linear gold(I) were 11 to 38% too small, and those of square-planar gold(III) up to 1.9 mm/s off, most of all where the measured one is near zero.", "At Sc1 and Sc2, a coarser mesh of k-points may change the gradient by up to a quarter, or by 0.04 × 10²¹ V/m² where it is small.", "The remaining notes are on the crystal's structure and ground state.", "DFT often gives a metal weak moments that the real one lacks, so this one's may not be real."]}, "run_times": {"this_property": ["r²SCAN single point with electric field gradients (10 atoms, 1,944 k-points, spin-polarised): 2.4 min on 16 vCPUs (Intel Xeon).", "r²SCAN single point with electric field gradients on a coarser k-mesh as a check (10 atoms, 882 k-points, spin-polarised): 3.2 min on 4 vCPUs (Intel Xeon).", "r²SCAN single point (10 atoms, 448 k-points, spin-polarised): 48 s on 16 vCPUs (AMD EPYC).", "Together these used 64 vCPU-minutes."]}}